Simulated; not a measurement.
{"property": "binding of a point defect to a dislocation", "host": "Si", "host_structure": "diamond-cubic", "dislocation": "90° Shockley partial", "burgers_vector": "1/6⟨112⟩, 2.22 Å long", "line": "⟨110⟩", "glide_plane": "{111}", "form": "glide set, with the double-period reconstruction", "defect": "interstitial Mn", "series": ["Interstitials at the 90° Shockley partial (double period) in Si, by defect", "Interstitial Mn at the dislocations of Si, by dislocation", "Interstitial Mn at the 90° Shockley partial (double period) in diamond-cubic elements, by host"], "definition": "The defect's energy in the perfect crystal less that at its best place found at the core, each over the same cell without it, so that a positive value means attraction. The defect is defined by the atoms added and removed, and may take any shape. The main value has the Fermi level at the middle of each method's own gap, and on each side the charge that HSE06 makes stable there, among those found. The cores' own bands keep their filling.", "cell": "A periodic cell of 576 atoms, 15.4 Å long along the line, has two straight dislocations of opposite sign, joined by a ribbon of intrinsic stacking fault. Each lies 19 Å from the nearest other, and the cell was strained to cancel its mean stress, except along the line. One dislocation takes the defect.", "method": "Plane-wave PAW DFT in our DFT code, at 0 K, with no vibrations or spin–orbit coupling. Every run has a cutoff of 330 eV (the middle of its fade, and below the program's default for many elements) and Gaussian smearing of 0.01 eV. r²SCAN relaxed the structures, at its own lattice. The values in HSE06 and a dielectric-dependent r²SCAN hybrid (8.5% exact exchange, which is 1/ε∞ in r²SCAN) are single points on those. Each supercell's energy follows our DFT code's search for lower electronic states, magnetic ones included. The reference is a perfect supercell of 576 atoms with the same length along the line. Forces are under 0.02 eV/Å, at the k-point (¼, ¼, ¼). Charged cells have Kumagai and Oba's correction, with r²SCAN's static permittivity (a mean of 11.7), and the two cells are aligned by the potential at the atoms farthest from the cores. A charge counts only where our own test finds its carriers bound to the defect, and not spread through the cell or along a core. A carrier that only a hybrid's own relaxation would trap is missed.", "search": "At the core the learned potential PET-OMat made 96 relaxations, from unlike hollows and other places and from random leaps. At each charge of the main search another learned potential relaxed 76 starts. In 128 more in all, the interstitial had changed places with a near atom. DFT relaxed 17 structures: the lowest of those, and at other charges its own lowest. The perfect crystal was searched likewise, with 3 in DFT. At the charge 0 at the core, HSE06 was also run on a structure of higher spin (8 Si at 2.41–2.97 Å, 1.8 Å from the core's middle), which in r²SCAN has 5 μB and lies 0.13 eV above the best. Each hybrid that ran at that charge takes the lower of the two, which in HSE06 is that structure.", "known_errors": "This kind of calculation missed its small check against measurements. In Si, r²SCAN binds neutral O 44% and neutral B 90% more strongly than measured, and neutral Au 53% more weakly, though measurements average over sites. A weaker check of sites, mostly against images of nitride alloys, passed with 9 of 10: in eight cases in GaN, AlN and diamond (four from one experiment) r²SCAN puts the solute on the observed side of the core, as its size alone would, and in GaN it picks the dislocation that gathers more Al, but not the one that gathers more Mg. Binding energies in other hosts, and the charge levels, are unchecked. In 15 repeats, a cell with 1.8 times the atoms changed r²SCAN's binding by 0.025 eV (3%) on average, and by up to 0.08 eV (20%) for a charged dopant in GaAs. In 5, a longer line changed it by 0.016 eV (1%) on average. In 29 random cases, two searches from different seeds, one twice as wide and neither with exchanges of atoms, gave main values within 0.05 eV in 25. For a vacancy and an interstitial in SiC they differed by 0.6 and 0.7 eV (19 and 66%). In 6 cases the energy at some charge differed by over 0.1 eV, so the other charges and the levels are less sure. On 67 bindings in 14 semiconductors, r²SCAN in VASP differed by 0.024 eV (2%) on average, and at most by 0.18 eV (43%), for Cu in InP. That leaves out five in which VASP ended in another spin state, and those in which it gave no value. In 58 tests of r²SCAN, PBEsol and RPBE on small cells, these settings gave forces within 0.5% of those at 600 eV with the default cores.", "charge": {"at_the_core": 1, "in_the_perfect_crystal": 1}, "binding_energy_eV": {"r²SCAN": 0.33, "HSE06": 0.4, "dielectric-dependent r²SCAN hybrid": 0.38}, "agreement": "All find attraction. They span 0.07 eV, or 19% of their mean size.", "by_charge": {"+2": {"r²SCAN at the core": "10 Si at 2.57–3.08 Å, 5.0 μB", "r²SCAN in the perfect crystal": "10 Si at 2.46–2.77 Å, 5.0 μB", "binding_eV": {"r²SCAN": 0.28, "HSE06": 0.43}}, "+1": {"r²SCAN at the core": "9 Si at 2.41–3.01 Å, 4.0 μB", "r²SCAN in the perfect crystal": "10 Si at 2.42–2.80 Å, 4.0 μB", "binding_eV": {"r²SCAN": 0.33, "HSE06": 0.4}}, "0": {"r²SCAN at the core": "9 Si at 2.41–2.98 Å, 3.0 μB", "r²SCAN in the perfect crystal": "10 Si at 2.41–2.79 Å, 3.0 μB", "binding_eV": {"r²SCAN": 0.26, "HSE06": 0.51}}}, "charge_levels": {"about": "Transitions between the charges that count, in eV above the perfect crystal's valence edge, so with no shallow, hydrogen-like ones. HSE06 has only the charges that r²SCAN makes stable, or nearly so, in or near its gap, at the core or in the crystal. The core's are given only within the window in which the clean core stays neutral, as judged by the clean array's bands and by opening a bond to trap two carriers.", "r²SCAN": {"crystal's_gap": 0.77, "in_the_perfect_crystal": {"+2/+1": 0.04, "+1/0": 0.47}, "window": [0.07, 0.59], "at_the_core": {"+1/0": 0.54}, "binding_eV_with_the_Fermi_level_at_the_window's_ends": [0.33, 0.26]}, "HSE06": {"crystal's_gap": 1.15, "in_the_perfect_crystal": {"+2/+1": 0.4, "+1/0": 0.99}, "window": [0.09, 0.97], "at_the_core": {"+2/+1": 0.43, "+1/0": 0.88}, "binding_eV_with_the_Fermi_level_at_the_window's_ends": [0.43, 0.49]}}, "by_place": {"about": "r²SCAN's binding at each unlike place that it relaxed, with the charge +1 there and in the perfect crystal.", "columns": ["x from the core's middle (Å)", "y", "the clean site's volume (% over the crystal's)", "nearest atoms", "binding (eV)"], "rows": [[-1.8, -1.0, 0.2, "9 Si at 2.41–3.01 Å", 0.33], [-1.4, -0.7, 1.6, "8 Si at 2.36–2.93 Å", 0.31], [-1.5, 0.8, 1.7, "8 Si at 2.39–2.83 Å", 0.3], [-1.3, 1.1, 3.1, "9 Si at 2.46–2.90 Å", 0.29], [1.3, -0.4, 1.2, "6 Si at 2.36–2.80 Å", 0.26], [1.5, 0.6, 1.7, "7 Si at 2.43–3.00 Å", 0.25], [0.0, -5.1, -3.7, "10 Si at 2.41–2.80 Å", 0.09], [0.0, 5.2, 4.0, "10 Si at 2.43–2.87 Å", 0.06]]}, "structures_in_r²SCAN": {"about": "Of the main states. Atoms are given in Å from the guest, with z along the line, and at the core y normal to {111}. The crystal's nearest neighbours are 2.36 Å apart. An interstitial's clean site is the six nearest atoms of the clean cell. A Löwdin charge depends on its basis, and suits only a comparison of the two places.", "clean_core": {"period_ang": 7.7, "in_7.70_ang_of_line": {"rings_of_3_4_5_or_7_atoms": {"5": 4, "7": 8}, "atoms_without_their_four_usual_neighbours": {}}, "shortest_and_longest_bonds_ang": {"Si–Si": [2.31, 2.46]}, "least_and_greatest_bond_angle_deg": [94, 134]}, "at_the_core": {"ang_from_the_core's_middle": 2.1, "side": "the extra half-plane's (compressed)", "clean_site's_Voronoi_volume_percent_over_the_crystal's": 0.2, "electron's_potential_energy_at_the_clean_site_over_the_far_atoms'_eV": -0.01, "nearest_atoms": "9 Si at 2.41–3.01 Å", "host_atoms_that_moved_over_0.3_bonds": 0, "Lowdin_charge_e": 0.87, "moment_added_to_the_cell_muB": 4.0, "guest's_Hirshfeld_moment_muB": 3.51, "charge_correction_eV": 0.06, "atoms": ["Mn 0.00 0.00 0.00", "Si -0.82 0.47 -2.21", "Si -1.12 0.72 2.07", "Si -1.98 1.46 -0.03", "Si -0.29 -2.55 0.09", "Si 2.49 0.51 0.68", "Si 1.96 -1.79 0.18", "Si -1.33 -1.80 -1.90", "Si -1.31 -1.67 2.03", "Si 1.14 1.45 2.38", "Si 2.57 1.46 -1.53", "Si 1.33 0.46 -3.26", "Si -1.63 3.81 0.04"]}, "in_the_perfect_crystal": {"nearest_atoms": "10 Si at 2.42–2.80 Å", "host_atoms_that_moved_over_0.3_bonds": 0, "Lowdin_charge_e": 0.8, "moment_added_to_the_cell_muB": 4.0, "guest's_Hirshfeld_moment_muB": 3.27, "charge_correction_eV": 0.07, "atoms": ["Mn 0.00 0.00 0.00", "Si -1.14 0.81 1.98", "Si 2.30 0.85 0.06", "Si -1.20 0.85 -1.96", "Si -0.03 -2.45 0.06", "Si 1.10 1.57 -1.90", "Si -1.12 -1.56 -1.90", "Si 2.20 -1.56 0.02", "Si -2.28 1.61 0.01", "Si -1.15 -1.61 1.98", "Si 1.13 1.62 1.98"]}}, "run_times": ["r²SCAN relaxation of the host alone in the dipole's cell, with a search for lower electronic states, in our DFT code (576 atoms): 339 s on 32 vCPUs (AMD EPYC).", "a search of a defect's sites and shapes, with the learned potential PET-OMat, 2 runs (576 atoms): 254 to 363 s each on 16 vCPUs (AMD EPYC).", "r²SCAN relaxation of the defect in the dipole's cell, with a search for lower electronic states, in our DFT code, 17 runs (577 atoms): 47 to 93 s each on one H100.", "relaxations with a learned potential, and not DFT, 16 runs (577 atoms): 2 to 17 s each on one shared H100.", "HSE06 single point of the defect in the dipole's cell, with a search for lower electronic states, in our DFT code, 5 runs (577 atoms): 75 to 198 s each on one H100.", "HSE06 single point of the host alone in the dipole's cell, with a search for lower electronic states, in our DFT code (576 atoms): 44 s on one H200.", "r²SCAN relaxation of carriers that the clean core traps, in the dipole's cell, with a search for lower electronic states, in our DFT code, 2 runs (576 atoms): 328 to 339 s each on 32 vCPUs (AMD EPYC).", "dielectric-dependent r²SCAN hybrid single point of the defect in the dipole's cell, with a search for lower electronic states, in our DFT code (577 atoms): 166 s on one H100.", "dielectric-dependent r²SCAN hybrid single point of the host alone in the dipole's cell, with a search for lower electronic states, in our DFT code (576 atoms): 54 s on one H200.", "r²SCAN relaxation of the host alone in the perfect supercell, with a search for lower electronic states, in our DFT code (576 atoms): 321 s on 32 vCPUs (AMD EPYC).", "r²SCAN relaxation of the defect in the perfect supercell, with a search for lower electronic states, in our DFT code, 3 runs (577 atoms): 62 to 88 s each on one H100.", "HSE06 single point of the defect in the perfect supercell, with a search for lower electronic states, in our DFT code, 3 runs (577 atoms): 109 to 191 s each on one H100.", "HSE06 single point of the host alone in the perfect supercell, with a search for lower electronic states, in our DFT code (576 atoms): 47 s on one H100.", "dielectric-dependent r²SCAN hybrid single point of the defect in the perfect supercell, with a search for lower electronic states, in our DFT code (577 atoms): 173 s on one H100.", "dielectric-dependent r²SCAN hybrid single point of the host alone in the perfect supercell, with a search for lower electronic states, in our DFT code (576 atoms): 56 s on one H200."]}